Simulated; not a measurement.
{"formula": "BaCaMgAs2", "space_group": "Cmc2_1", "property": "Seebeck coefficient against doping and temperature", "of": {"carriers": "electrons"}, "method": {"name": "Boltzmann equation at a constant relaxation time, on HSE06's bands with spin–orbit coupling, as our own script fitted them to its levels and r²SCAN's", "program": "The DFT code and BoltzTraP2 26.3.1", "known_error": "In our tests on 16 doped crystals with gaps under 1 eV in r²SCAN, it missed 66 measured coefficients by 20 μV/K in the median, and nine in ten by under 70. Our checks add no k-points between the lines that a note describes, so a value can occasionally be off by several times what they show, above all where many bands cross near an edge, as in a supercell."}, "notes": ["Each mass is that of one parabolic band with as many electrons and the same conductivity or Seebeck coefficient.", "The values without an axis are for grains of all orientations side by side.", "While one sign of carrier conducts, the coefficient depends on how the relaxation time changes with energy, and not on its length. The second set of values has scattering in proportion to the density of states, which in doped crystals missed measurements by more, nearly always falling short, and sometimes had the wrong sign.", "Doping only moves the Fermi level in the static crystal's bands, which is crude at 10²¹ per cm³. Phonon drag and polarons are left out, and whether the crystal can be so doped or so heated isn't calculated."], "caution": "The crystal's structure or ground state is in some doubt; see the notes after the results.", "structure": {"cell": {"a": 4.451, "b": 17.702, "c": 7.095}, "sites": [["Ba", "4a", 0, 0.1983, 0], ["Ca", "4a", 0, 0.0257, 0.2939], ["Mg", "4a", 0, 0.4071, 0.127], ["As", "4a", 0, 0.1631, 0.5312], ["As", "4a", 0, 0.4455, 0.5034]], "relaxed_in": "r²SCAN+rVV10", "starting_structure": "a calculated one from the Open Quantum Materials Database"}, "values": {"net_doping_per_cm3": [1e+18, 1e+19, 1e+20, 1e+21], "seebeck_coefficient_microvolt_per_K": {"300 K": [-388, -199, -63, -28], "600 K": [-482, -287, -123, -56], "900 K": [-548, -353, -179, -83]}, "seebeck_coefficient_with_scattering_by_density_of_states_microvolt_per_K": {"300 K": [-340, -155, -31, -9], "600 K": [-425, -231, -65, 2], "900 K": [-475, -279, -98, 2]}, "seebeck_coefficient_by_axis_microvolt_per_K": {"a": {"300 K": [-388, -198, -63, -27], "600 K": [-482, -288, -124, -53], "900 K": [-548, -352, -177, -77]}, "b": {"300 K": [-388, -199, -60, 28], "600 K": [-477, -282, -109, 9], "900 K": [-528, -332, -148, -34]}, "c": {"300 K": [-387, -198, -62, -42], "600 K": [-484, -290, -131, -78], "900 K": [-562, -370, -203, -112]}}, "conductivity_over_relaxation_time_1e18_per_ohm_m_s": {"300 K": [0.083, 0.82, 7.3, 43], "600 K": [0.077, 0.76, 6.9, 41], "900 K": [0.069, 0.68, 6.3, 40]}, "conductivity_over_relaxation_time_by_axis_1e18_per_ohm_m_s": {"a": {"300 K": [0.18, 1.7, 16, 88], "600 K": [0.16, 1.6, 15, 86], "900 K": [0.15, 1.5, 13, 82]}, "b": {"300 K": [0.032, 0.32, 2.8, 6.8], "600 K": [0.03, 0.29, 2.6, 6.8], "900 K": [0.025, 0.25, 2.1, 6.9]}, "c": {"300 K": [0.041, 0.4, 3.5, 32], "600 K": [0.038, 0.37, 3.4, 31], "900 K": [0.035, 0.35, 3.3, 30]}}, "undoped_seebeck_coefficient_microvolt_per_K": {"600 K": -174, "900 K": -164}, "undoped_seebeck_coefficient_with_scattering_by_density_of_states_microvolt_per_K": {"600 K": -324, "900 K": -287}, "undoped_seebeck_coefficient_by_axis_microvolt_per_K": {"a": {"600 K": -836, "900 K": -601}, "b": {"600 K": -176, "900 K": -176}, "c": {"600 K": 638, "900 K": 415}}, "undoped_conductivity_over_relaxation_time_1e18_per_ohm_m_s": {"600 K": 3.6e-05, "900 K": 0.0031}, "undoped_conductivity_over_relaxation_time_by_axis_1e18_per_ohm_m_s": {"a": {"600 K": 5.2e-05, "900 K": 0.0046}, "b": {"600 K": 1.4e-05, "900 K": 0.0011}, "c": {"600 K": 4.3e-05, "900 K": 0.0035}}, "undoped_carriers_of_each_sign_per_cm3": {"600 K": 270000000000000.0, "900 K": 2.7e+16}, "fermi_level_above_the_conduction_band_bottom_eV": {"300 K": [-0.05, 0.02, 0.16, 0.47], "600 K": [-0.16, -0.03, 0.14, 0.46], "900 K": [-0.3, -0.11, 0.1, 0.44]}, "conductivity_mass_in_electron_masses": {"300 K": [0.34, 0.34, 0.39, 0.66], "600 K": [0.37, 0.37, 0.41, 0.68], "900 K": [0.41, 0.41, 0.45, 0.71]}, "seebeck_mass_in_electron_masses": {"300 K": [0.44, 0.44, 0.46, 0.94], "600 K": [0.46, 0.46, 0.5, 0.95], "900 K": [0.51, 0.52, 0.57, 0.97]}, "highest_power_factor_over_relaxation_time_1e10_W_per_m_K2_s": {"300 K": 4.2, "600 K": 14, "900 K": 27}, "doping_at_that_power_factor_per_cm3": {"300 K": 6e+20, "600 K": 7e+20, "900 K": 9e+20}, "seebeck_coefficient_at_that_power_factor_microvolt_per_K": {"300 K": -37, "600 K": -66, "900 K": -87}, "with_a_coefficient_of_at_least_100_microvolt_per_K": {"highest_power_factor_over_relaxation_time_1e10_W_per_m_K2_s": {"300 K": 3.6, "600 K": 11, "900 K": 27}, "doping_at_that_power_factor_per_cm3": {"300 K": 2e+19, "600 K": 2e+20, "900 K": 6e+20}, "seebeck_coefficient_at_that_power_factor_microvolt_per_K": {"300 K": -135, "600 K": -100, "900 K": -101}}, "gap_of_these_bands_eV": 1.19}, "ground_state": {"method": "r²SCAN+rVV10", "program": "dft", "energy_above_hull_meV_per_atom": 0, "magnetic_order": "none"}, "notes_on_the_results": {"notes": ["The bands are r²SCAN's, corrected by a fit to HSE06's own levels at 42 k-points. Near the edges the fit misses a point that is left out of it by about 3 meV, on average.", "The bands have a gap of 1.19 eV, against a gap of 0.97 eV in r²SCAN with spin–orbit coupling.", "Within 0.3 eV of their bottom, the conduction bands have minima at the zone-boundary point k = (0, 1, 0) (one valley). Here k is in the reciprocal axes of the conventional cell. Valleys with a barrier of under 15 meV between them count as one. Where two bands cross, the interpolation can make the crossing look like a valley.", "The sums count the calculated bands' states within 1.2 eV of the band edges, with BoltzTraP2's limit on the Fermi function's argument (fd._FD_XMAX) set to 60. For the second set, our script finds the mean squared velocity at each energy in bins of 0.005 meV, on up to eight randomly shifted k-meshes.", "BoltzTraP2 interpolated the bands from 380 k-points that symmetry leaves distinct, and misses further points near the edges by about 1 meV. The crystal's lattice planes lie up to 8.9 Å apart, so each k-point near a band edge was put on a line of 16 across the zone, at right angles to those planes. As a check, the sums were repeated with lines of half as many, and with a Fourier series that is smoother from one line to the next, each time with other random shifts. That changes the given tables of Seebeck coefficients and conductivities by 3% or less, with a coefficient's size taken as at least 86 μV/K and at most 500.", "The undoped values hang on the gap, and the coefficient above all on the assumption that electrons and holes have the same relaxation time. At 600 and 900 K they hold only for a perfect crystal, since a real one's defects can outnumber so few carriers. At 300 K so few carriers cross the gap that they aren't given.", "The highest power factor is sought among the dopings of 10¹⁷ to 10²¹ per cm³ that give the coefficient the carriers' own sign, and leave the Fermi level within 0.5 eV of the gap. At 300, 600 and 900 K its coefficient is under 100 μV/K in size, so the carriers' own conduction of heat would leave a poor thermoelectric.", "The remaining notes are on the crystal's structure and ground state.", "At its size, the gap in r²SCAN+rVV10 is typically 20 to 40% too narrow, by our tests, and can be under half the real one."]}, "run_times": {"this_property": ["r²SCAN single point, 2 runs (10 atoms): 11 s (36 k-points) and 25 s (160 k-points) on 4 vCPUs (AMD EPYC).", "r²SCAN single point with band energies (10 atoms, 120 k-points, bands at 83 k-points): 16 s on 16 vCPUs (AMD EPYC).", "r²SCAN single point with band energies (10 atoms, 120 k-points, bands at 8 k-points): 22 s on 4 vCPUs (AMD EPYC).", "r²SCAN+SOC single point with band energies, 5 runs (10 atoms, 80 k-points): from 13 s (bands at 4 k-points) to 91 s (bands at 86 k-points) on 16 vCPUs, summing to 4.2 min.", "Gaussian-process model of a hybrid's correction to the bands, 3 runs: 2 s each on 4 vCPUs (AMD EPYC), summing to 6 s.", "HSE06+SOC single point with band energies, 4 runs (10 atoms, 36 k-points, light settings): from 74 s (bands at 6 k-points) to 3.4 min (bands at 9 k-points) on 32 vCPUs, summing to 10 min.", "r²SCAN+SOC single point with band energies, 2 runs (10 atoms, 80 k-points): 83 s (bands at 99 k-points) and 84 s (bands at 100 k-points) on 16 vCPUs (Intel Xeon).", "BoltzTraP2, band interpolation and Boltzmann transport, 3 runs (10 atoms, 16 bands): from 19 s to 26 s (both of those: 380 irreducible k-points) on 4 vCPUs (AMD EPYC), summing to 65 s.", "BoltzTraP2, band interpolation and search for valleys (10 atoms, 16 bands, 187 irreducible k-points): 5 s on 4 vCPUs (AMD EPYC).", "Together these used 7.6 vCPU-hours."]}}